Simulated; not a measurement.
{"formula": "KCoB4O6F3", "space_group": "P2_1/c", "property": "orbital make-up of the electronic states", "method": {"name": "r²SCAN+U (U = 2.3 eV on Co), with Löwdin's projections of the states", "program": "our DFT code", "known_error": "In our tests on eleven compounds of Cr to Ni, VASP's U, which acts on other orbitals than our DFT code's, gave the d states 1 to 9 points more of the valence edge, in one made the lowest empty state another band's, and moved the d states' centre up by up to 0.4 eV and the anion's p down by up to 0.6 in the five where those were compared, while another choice of orbitals often changes a share by 10 to 60% of itself."}, "notes": ["Our DFT code projects the states on free atoms' orbitals, made orthogonal by Löwdin's method, and our own script averages over energy, so counts and shares are approximate.", "A shell's centre is the mean energy of the middle 80% of its filled states, over all its element's atoms, and its marks are the means around their 10% and 90% points. Its count includes its share of the bonds, so a formally empty shell has one too.", "What a shell has below the lowest energy that is counted, as in the 2s bands of N, O and F, is left out, so its count can be short.", "Energies are from the valence-band top, and states are counted down to −12 eV, or −17 for K 3p. A shell may have gaps between its marks, so its centre is a mean and needn't be a level. Weight in a distant band can pull a mark far out, and the centre too.", "The U lowers the filled states of the shell that it acts on and raises the empty ones, so these figures depend on its size.", "The shares of the highest filled and the lowest empty state are means over any states that are degenerate with them. Those within 0.3 eV can differ, since a flatter band nearby can outweigh that state.", "The rest of the states lies in shells that aren't named, such as most elements' outer s, or in no orbital, as between the atoms. Most metals' empty p shells aren't projected on, so their neighbours' counts and shares take in part of that weight.", "The remaining notes are on the crystal's structure and ground state.", "In our tests on oxides, the gap in r²SCAN with a U missed measured ones by 0.5 eV on average, and was about as often too wide as too narrow.", "r²SCAN+U can choose the wrong magnetic order, or give one to a crystal that really has none."], "caution": "The crystal's structure or ground state is in some doubt; see the notes after the results.", "structure": {"cell": {"a": 9.113, "b": 7.584, "c": 8.76, "beta": 90.11}, "sites": [["K", "4e", 0.0152, 0.2298, 0.3732], ["Co", "4e", 0.491, 0.2363, 0.3792], ["B", "4e", 0.2952, 0.0807, 0.1223], ["B", "4e", 0.3018, 0.5903, 0.8763], ["B", "4e", 0.3036, 0.0808, 0.626], ["B", "4e", 0.3568, 0.5823, 0.3754], ["O", "4e", 0.3373, 0.0598, 0.2808], ["O", "4e", 0.3444, 0.2494, 0.0628], ["O", "4e", 0.355, 0.5626, 0.0311], ["O", "4e", 0.3573, 0.5665, 0.5306], ["O", "4e", 0.362, 0.0645, 0.7844], ["O", "4e", 0.3642, 0.7455, 0.31], ["F", "4e", 0.1379, 0.0663, 0.1055], ["F", "4e", 0.1459, 0.6187, 0.8781], ["F", "4e", 0.1469, 0.0713, 0.6429]], "relaxed_in": "r²SCAN+U (U = 2.3 eV on Co)", "starting_structure": "a measured one from the Crystallography Open Database"}, "values": {"filled_shells": {"K 3p": {"electrons_per_atom": 6.0, "centre_eV": -11.54, "lower_mark_eV": -11.6, "upper_mark_eV": -11.5}, "Co 3d": {"electrons_per_atom": 7.2, "centre_eV": -1.96, "lower_mark_eV": -4.8, "upper_mark_eV": -0.1}, "B 2p": {"electrons_per_atom": 1.0, "centre_eV": -6.29, "lower_mark_eV": -8.3, "upper_mark_eV": -3.1}, "O 2p": {"electrons_per_atom": 5.0, "centre_eV": -3.96, "lower_mark_eV": -8.2, "upper_mark_eV": -1.1}, "F 2p": {"electrons_per_atom": 5.6, "centre_eV": -4.26, "lower_mark_eV": -6.8, "upper_mark_eV": -2.4}}, "shares_within_0.3_eV_of_the_valence_band_top_percent": {"Co 3d": 83, "O 2p": 15, "B 2p": 1, "F 2p": 1, "the rest": 1}, "shares_within_0.3_eV_of_the_conduction_band_bottom_percent": {"Co 3d": 95, "O 2p": 3, "B 2p": 1, "the rest": 1}, "shares_of_the_highest_filled_state_percent": {"Co 3d": 81, "O 2p": 17, "B 2p": 1, "F 2p": 1, "the rest": 1}, "shares_of_the_lowest_empty_state_percent": {"Co 3d": 95, "O 2p": 3, "B 2p": 1, "the rest": 1}, "other_spins_edge_below_the_valence_band_top_eV": 0.24, "other_spins_edge_above_the_conduction_band_bottom_eV": 2.06, "top_and_bottom_have_opposite_spins": false}, "ground_state": {"method": "r²SCAN+U", "program": "our DFT code", "energy_above_hull_meV_per_atom": 0, "magnetic_order": "ferromagnetic", "kind_of_order_is_decided_in_this_method": false}, "notes_on_the_results": {"notes": ["The highest energy at which K 3p holds most of the states is −11.45 eV, and the next band begins 1.65 eV above that.", "The remaining notes are on the crystal's structure and ground state.", "The magnetic order is undecided, since the lowest states are too close to rank with confidence.", "The electrons with a U may settle in several states, and this is the lowest that a search found in this cell."]}, "run_times": {"this_property": ["Our DFT code, r²SCAN+U single point with density of states (60 atoms, 36 k-points, 336-point k-mesh for the density of states, spin-polarised): 5.8 min on 16 vCPUs (AMD EPYC)."]}}